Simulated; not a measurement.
{"formula": "K2BiMoO4(PO4)", "space_group": "Ibca", "property": "refractive index and optical absorption", "method": {"name": "r²SCAN by independent particles, moved to HSE06's gap, without excitons, local fields, phonons or spin–orbit coupling", "program": "dft", "known_error": "In our tests on 54 crystals with direct gaps over 1.2 eV, it missed the refractive index measured below the gap by 3% on average, while Abbe numbers were about a quarter too high, and absorption near the edge was often only half the measured."}, "notes": ["If p, d or f levels of Bi form a band edge, spin–orbit coupling mixes them, which can brighten a weak or forbidden transition, though not one that parity forbids, and can shrink the spread between polarisations.", "The onsets share the error of HSE06's gap. In our tests on 35 oxides of early transition metals to which it gave over 4 eV, HSE06's gap was always wider than the measured one, mostly an edge of absorption, by 1.0 eV on average.", "Coordinates of k are in the reciprocal axes of the conventional cell.", "The remaining notes are on the crystal's structure and ground state.", "With spin–orbit coupling a gap in r²SCAN is usually too narrow, so it needn't be nearer the real one than the gap without."], "caution": "Some of these results are doubtful; see the notes after them.", "values": {"refractive_index_at_long_wavelengths": 1.82, "electronic_permittivity": 3.3, "refractive_index_at_589_nm": 1.86, "refractive_index_at_589_nm_by_polarisation": {"along a": 1.84, "along b": 1.87, "along c": 1.85}, "birefringence_at_long_wavelengths": 0.032, "birefringence_at_589_nm": 0.033, "abbe_number": 30, "onset_of_direct_absorption_at_1_per_μm_eV": 4.87, "onset_above_band_gap_eV": 0.12, "onset_of_direct_absorption_at_10_per_μm_eV": 4.91, "direct_absorption_at_589_nm_per_μm": 0, "efficiency_of_an_ideal_solar_cell_0.5_μm_thick_by_direct_absorption_percent": 0.0}, "structure": {"cell": {"a": 7.055, "b": 12.471, "c": 19.731}, "sites": [["K", "16f", 0.0329, 0.08, 0.1553], ["Bi", "8d", 0.25, 0.3292, 0], ["Mo", "8e", 0, 0.25, 0.3317], ["P", "8d", 0.25, 0.0724, 0], ["O", "16f", 0.0582, 0.1384, 0.7818], ["O", "16f", 0.0811, 0.15, 0.0114], ["O", "16f", 0.2032, 0.2188, 0.3825], ["O", "16f", 0.2227, 0.0005, 0.5619]], "relaxed_in": "r²SCAN", "starting_structure": "a calculated one from the Materials Project"}, "ground_state": {"method": "r²SCAN", "program": "dft", "energy_above_hull_meV_per_atom": 0, "magnetic_order": "none"}, "notes_on_the_results": {"notes": ["Every transition is moved up by 0.85 eV, which makes the least direct gap 4.87 eV, as in HSE06. The band gap in HSE06 is 4.75 eV, and without phonons nothing is absorbed between the two.", "The transition across r²SCAN's least direct gap, at the zone-boundary point k = (0, 0, 1), is weak: its Kane energy 2|p|²/m is 0.72 eV, as a mean over polarisations (2.2 along a, 0.00 along b and 0.00 along c). The first transition at that point whose mean Kane energy is 1 eV or more lies 1.13 eV higher. But absorption is strong just above that gap, so the transition across the least direct gap doesn't describe the edge.", "Some polarisation reaches 1 per μm at 4.87 eV, and at 4.98 eV all of them do, a spread of 0.11 eV. By axis, it is first reached at 4.87 eV along a, 4.98 eV along b and 4.93 eV along c.", "Up to 12 eV, the mean ε₂, smoothed by 0.1 eV, has peaks of 1.2 at 5.1 eV, 4.1 at 6.3 eV, 4.4 at 8.3 eV and 2.3 at 11.7 eV.", "Spin–orbit coupling, which is left out, narrows the least direct gap by 0.32 eV, and may move the onsets by as much.", "The remaining notes are on the crystal's structure and ground state.", "The ground state's band edges weren't searched for again with spin–orbit coupling, so its gap with that may be too wide.", "Without spin–orbit coupling, a wide gap in r²SCAN of an oxide of Bi is typically within about 10% of the measured edge of absorption."]}, "run_times": {"this_property": ["HSE06 single point with band energies (52 atoms, 9 k-points, bands at 6 k-points): 66 s on 32 vCPUs (Intel Xeon).", "r²SCAN single point with independent-particle optics (52 atoms, 24 k-points, 12-point k-mesh for the optics, 395 bands, k·p interpolation between the k-points): 86 s on 16 vCPUs (Intel Xeon).", "r²SCAN single point with independent-particle optics (52 atoms, 24 k-points, 1 k-point for the optics, 116 empty bands): 46 s on 16 vCPUs (Intel Xeon).", "Together these used 70 vCPU-minutes."]}}